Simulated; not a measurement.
{"formula": "La6ZnSb2", "space_group": "P-62m", "property": "vacancy", "of": {"defect": "Zn vacancy", "charge": 0}, "method": {"name": "r²SCAN+rVV10 supercell, relaxed in a fixed cell", "program": "dft", "known_error": "In 25 pure metals the vacancy's energy was 0.3 eV from the measured one on average and up to 1.1 eV off; no alloy or metallic compound was checked, and of magnetic compounds only two oxides, whose O vacancies were 0.3 and 0.9 eV too high."}, "notes": ["It is in a ferromagnetic supercell of 54 atoms that repeats every 12.5 Å.", "In the compound the chemical potential of Zn is at most its element's, and wherever it is lower, the vacancy costs less by as much.", "The values leave out spin–orbit coupling.", "The remaining notes are on the crystal's structure and ground state.", "r²SCAN+rVV10 can give a metal moments that are too large, or that the real one lacks, and can choose the wrong order."], "structure": {"cell": {"a": 8.646, "c": 4.518}, "sites": [["La", "3f", 0.4191, 0, 0], ["La", "3g", 0.758, 0, 0.5], ["Zn", "1a", 0, 0, 0], ["Sb", "2d", "1/3", "2/3", 0.5]], "relaxed_in": "r²SCAN+rVV10", "starting_structure": "a calculated one from the Alexandria database"}, "values": {"formation_energy_with_its_atom_put_in_its_element_eV": 1.16, "the_same_with_no_atom_moved_eV": 1.69, "element_as": "hcp Zn (space group P6_3/mmc)", "change_of_net_moment_muB": null}, "ground_state": {"method": "r²SCAN+rVV10", "program": "dft", "energy_above_hull_meV_per_atom": 25, "magnetic_order": "ferromagnetic"}, "notes_on_the_results": {"notes": ["Relaxing moves the nearest atoms: 9 La by between 0.28 Å inwards and 0.26 Å outwards.", "A learned potential (PET-OMat) gave DFT its first guess, and found no other low minimum by pushing the atoms around this vacancy. From the undistorted crystal, DFT reached the same energy.", "The net moment changed by −9.1 μB, which is so much that the whole supercell's magnetisation has probably changed. So it isn't given as the vacancy's own, and the energy includes any such change."]}, "run_times": {"this_property": ["The learned potential PET-OMat, relaxations of a supercell with a vacancy (53 atoms, 1 defect position): 23 s on 16 vCPUs (AMD EPYC).", "r²SCAN+rVV10 relaxation in a fixed cell, 3 runs (16 k-points, spin-polarised): from 2.3 min (53 atoms, 5 steps) to 9.8 min (54 atoms, 4 steps) on 16 vCPUs, summing to 20 min.", "r²SCAN+rVV10 single point, 3 runs (spin-polarised): from 2.3 min (9 atoms, 480 k-points) to 14 min (53 atoms, 80 k-points) on 16 vCPUs (Intel Xeon), summing to 21 min.", "r²SCAN+rVV10 single point (9 atoms, 96 k-points, spin-polarised): 84 s on 4 vCPUs (Intel Xeon).", "Together these used 11 vCPU-hours.", "Its runs, timed or not, include those on the perfect crystal, but not any shared ones behind its element's energy."]}}